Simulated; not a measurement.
{"series": "AlN with 2 Ga on cation sites and 2 X on cation sites, in a cell of 48 formula units, stress-free", "what_changes": "the element X", "about": "These values are gathered from the members' own records, and the series may have further members that aren't given here. A pair of members is compared in the methods that have both. The methods disagree on it if two put it in opposite orders, each by more than any stated margin, and it's otherwise too close to tell if one is within that margin. Signs are counted likewise. A percentage is null where the mean size is within the margin. Agreement between methods doesn't show that they're right.", "quantities": [{"quantity": "the rock salt phase's energy over the wurtzite phase's, in meV per formula unit", "methods_and_checks": ["DFT, from structures that the learned potential PET-MAD proposed. Each semilocal functional has its own relaxations, and any other method is a single point on those of r²SCAN+rVV10. Rock salt's cations are always quasi-random. The nearest checks against measurements follow, for r²SCAN+rVV10. The dopant's share past which rock salt is lower than wurtzite, against where it first appears in films: 33% off on 4 values (mark 25%). This missed our marks. It's 49% against 35 to 40% in AlScN, 37% against 58% in ZnMgO, and 19% against 30% in AlCrN."], "members": [{"member": "Y", "r²SCAN+rVV10": 355.4, "r²SCAN": 397.6, "PBEsol": 259.8, "LDA": 249.6, "HSE06": 348.1}, {"member": "La", "r²SCAN+rVV10": 440.5, "r²SCAN": 481.1, "PBEsol": 334.2, "LDA": 329.8, "HSE06": 432.3}, {"member": "Lu", "r²SCAN+rVV10": 338.9, "r²SCAN": 381.8, "PBEsol": 246.9, "LDA": 235.0, "HSE06": 335.2}, {"member": "Gd", "r²SCAN+rVV10": 381.6, "r²SCAN": 423.8, "PBEsol": 283.0, "LDA": 274.0, "HSE06": 375.6}], "agreement": {"margin": 2.0, "all methods": {"on_each_member's_sign": {"agree": 4, "disagree": 0}, "on_each_pair's_order": {"agree": 6, "disagree": 0}}, "r²SCAN against r²SCAN+rVV10": {"on_each_member's_sign": {"agree": 4, "disagree": 0}, "on_each_pair's_order": {"agree": 6, "disagree": 0}, "mean_difference": 42.0, "mean_absolute_difference_as_percent_of_the_mean_size": 11.1, "mean_absolute_difference_in_changes_between_members_as_percent_of_their_mean_size": 2.1}, "PBEsol against r²SCAN+rVV10": {"on_each_member's_sign": {"agree": 4, "disagree": 0}, "on_each_pair's_order": {"agree": 6, "disagree": 0}, "mean_difference": -98.1, "mean_absolute_difference_as_percent_of_the_mean_size": 25.9, "mean_absolute_difference_in_changes_between_members_as_percent_of_their_mean_size": 13.9}, "LDA against r²SCAN+rVV10": {"on_each_member's_sign": {"agree": 4, "disagree": 0}, "on_each_pair's_order": {"agree": 6, "disagree": 0}, "mean_difference": -107.0, "mean_absolute_difference_as_percent_of_the_mean_size": 28.2, "mean_absolute_difference_in_changes_between_members_as_percent_of_their_mean_size": 6.7}, "HSE06 against r²SCAN+rVV10": {"on_each_member's_sign": {"agree": 4, "disagree": 0}, "on_each_pair's_order": {"agree": 6, "disagree": 0}, "mean_difference": -6.3, "mean_absolute_difference_as_percent_of_the_mean_size": 1.7, "mean_absolute_difference_in_changes_between_members_as_percent_of_their_mean_size": 4.5}}}, {"quantity": "the wurtzite phase's gap, in eV", "methods_and_checks": ["DFT, from structures that the learned potential PET-MAD proposed. Each semilocal functional has its own relaxations, and any other method is a single point on those of r²SCAN+rVV10. The gap counts a defect's level. The nearest checks against measurements follow. The HSE06 gap, against AlScN, AlBN, AlYN and ZnMgO films: 12% off on 13 values (mark 10%); the changes are 39% off; 7 of 8 go the right way. This missed our marks."], "members": [{"member": "Y", "r²SCAN+rVV10": 4.45, "r²SCAN": 4.47, "PBEsol": 3.75, "LDA": 4.01, "HSE06": 5.25}, {"member": "La", "r²SCAN+rVV10": 3.79, "r²SCAN": 3.81, "PBEsol": 3.13, "LDA": 3.31, "HSE06": 4.64}, {"member": "Lu", "r²SCAN+rVV10": 4.57, "r²SCAN": 4.57, "PBEsol": 3.84, "LDA": 4.13, "HSE06": 5.32}, {"member": "Gd", "r²SCAN+rVV10": 4.37, "r²SCAN": 4.39, "PBEsol": 3.67, "LDA": 3.93, "HSE06": 5.15}], "agreement": {"margin": 0.03, "all methods": {"on_each_member's_sign": {"agree": 4, "disagree": 0}, "on_each_pair's_order": {"agree": 6, "disagree": 0}}, "r²SCAN against r²SCAN+rVV10": {"on_each_member's_sign": {"agree": 4, "disagree": 0}, "on_each_pair's_order": {"agree": 6, "disagree": 0}, "mean_difference": 0.015, "mean_absolute_difference_as_percent_of_the_mean_size": 0.3, "mean_absolute_difference_in_changes_between_members_as_percent_of_their_mean_size": 2.5}, "PBEsol against r²SCAN+rVV10": {"on_each_member's_sign": {"agree": 4, "disagree": 0}, "on_each_pair's_order": {"agree": 6, "disagree": 0}, "mean_difference": -0.698, "mean_absolute_difference_as_percent_of_the_mean_size": 16.2, "mean_absolute_difference_in_changes_between_members_as_percent_of_their_mean_size": 8.7}, "LDA against r²SCAN+rVV10": {"on_each_member's_sign": {"agree": 4, "disagree": 0}, "on_each_pair's_order": {"agree": 6, "disagree": 0}, "mean_difference": -0.45, "mean_absolute_difference_as_percent_of_the_mean_size": 10.5, "mean_absolute_difference_in_changes_between_members_as_percent_of_their_mean_size": 5.0}, "HSE06 against r²SCAN+rVV10": {"on_each_member's_sign": {"agree": 4, "disagree": 0}, "on_each_pair's_order": {"agree": 6, "disagree": 0}, "mean_difference": 0.795, "mean_absolute_difference_as_percent_of_the_mean_size": 18.5, "mean_absolute_difference_in_changes_between_members_as_percent_of_their_mean_size": 13.2}}}, {"quantity": "the barrier to uniform reversal by the layered hexagonal structure, in meV per formula unit", "methods_and_checks": ["DFT, from structures that the learned potential PET-MAD proposed. Each semilocal functional has its own relaxations, and any other method is a single point on those of r²SCAN+rVV10. A barrier is its top over the starting state, so it leaves out the larger climb from any lower structure on the way. Barriers have no measured values. The nearest checks against measurements follow, for r²SCAN+rVV10. The steepest slope of a uniform reversal's energy against its polarisation, in stress-free cells, against alloy films' coercive fields: 4.0 times as large on 9 values (mark 50%). This missed our marks. In clamped AlScN it's 6 times. Films switch by nuclei and moving walls. That slope's relative changes, against those of coercive fields: the changes are 39% off; 12 of 14 go the right way. This met our marks."], "members": [{"member": "Y", "r²SCAN+rVV10": 237.1, "r²SCAN": 246.2, "PBEsol": 201.0, "LDA": 201.2, "HSE06": 233.6}, {"member": "La", "r²SCAN+rVV10": 276.6, "r²SCAN": 285.3, "PBEsol": 233.6, "LDA": 236.0, "HSE06": 271.4}, {"member": "Lu", "r²SCAN+rVV10": 230.3, "r²SCAN": 239.6, "PBEsol": 196.5, "LDA": 196.0, "HSE06": 228.9}, {"member": "Gd", "r²SCAN+rVV10": 246.9, "r²SCAN": 256.2, "PBEsol": 209.4, "LDA": 209.8, "HSE06": 244.0}], "agreement": {"margin": 2.0, "all methods": {"on_each_member's_sign": {"agree": 4, "disagree": 0}, "on_each_pair's_order": {"agree": 6, "disagree": 0}}, "r²SCAN against r²SCAN+rVV10": {"on_each_member's_sign": {"agree": 4, "disagree": 0}, "on_each_pair's_order": {"agree": 6, "disagree": 0}, "mean_difference": 9.1, "mean_absolute_difference_as_percent_of_the_mean_size": 3.7, "mean_absolute_difference_in_changes_between_members_as_percent_of_their_mean_size": 1.3}, "PBEsol against r²SCAN+rVV10": {"on_each_member's_sign": {"agree": 4, "disagree": 0}, "on_each_pair's_order": {"agree": 6, "disagree": 0}, "mean_difference": -37.6, "mean_absolute_difference_as_percent_of_the_mean_size": 15.2, "mean_absolute_difference_in_changes_between_members_as_percent_of_their_mean_size": 19.5}, "LDA against r²SCAN+rVV10": {"on_each_member's_sign": {"agree": 4, "disagree": 0}, "on_each_pair's_order": {"agree": 6, "disagree": 0}, "mean_difference": -37.0, "mean_absolute_difference_as_percent_of_the_mean_size": 14.9, "mean_absolute_difference_in_changes_between_members_as_percent_of_their_mean_size": 13.5}, "HSE06 against r²SCAN+rVV10": {"on_each_member's_sign": {"agree": 4, "disagree": 0}, "on_each_pair's_order": {"agree": 6, "disagree": 0}, "mean_difference": -3.25, "mean_absolute_difference_as_percent_of_the_mean_size": 1.3, "mean_absolute_difference_in_changes_between_members_as_percent_of_their_mean_size": 8.1}}}, {"quantity": "the barrier on the lowest free path found, in meV per formula unit", "methods_and_checks": ["DFT, from structures that the learned potential PET-MAD proposed. Each semilocal functional has its own relaxations, and any other method is a single point on those of r²SCAN+rVV10. A barrier is its top over the starting state, so it leaves out the larger climb from any lower structure on the way. On a free path the rows of atoms needn't reverse in step, so its barrier depends on the cell's size. The main method is r²SCAN+rVV10. The other methods have only the saddle that is highest in the main one. Barriers have no measured values. The nearest checks against measurements follow, for r²SCAN+rVV10. The steepest slope of a uniform reversal's energy against its polarisation, in stress-free cells, against alloy films' coercive fields: 4.0 times as large on 9 values (mark 50%). This missed our marks. In clamped AlScN it's 6 times. Films switch by nuclei and moving walls. That slope's relative changes, against those of coercive fields: the changes are 39% off; 12 of 14 go the right way. This met our marks."], "members": [{"member": "Y", "r²SCAN+rVV10": 86.1, "r²SCAN": 82.7, "PBEsol": 83.9, "LDA": 87.2, "HSE06": 82.6}, {"member": "La", "r²SCAN+rVV10": 82.4, "r²SCAN": 78.1, "PBEsol": 80.7, "LDA": 84.2, "HSE06": 78.2}, {"member": "Lu", "r²SCAN+rVV10": 88.4, "r²SCAN": 84.6, "PBEsol": 86.1, "LDA": 89.7, "HSE06": 84.4}, {"member": "Gd", "r²SCAN+rVV10": 87.2, "r²SCAN": 83.6, "PBEsol": 84.9, "LDA": 88.4, "HSE06": 83.3}], "agreement": {"margin": 2.0, "all methods": {"on_each_member's_sign": {"agree": 4, "disagree": 0}, "on_each_pair's_order": {"agree": 3, "disagree": 0, "too_close_to_tell": 3}}, "r²SCAN against r²SCAN+rVV10": {"on_each_member's_sign": {"agree": 4, "disagree": 0}, "on_each_pair's_order": {"agree": 3, "disagree": 0, "too_close_to_tell": 3}, "mean_difference": -3.78, "mean_absolute_difference_as_percent_of_the_mean_size": 4.4, "mean_absolute_difference_in_changes_between_members_as_percent_of_their_mean_size": 15.2}, "PBEsol against r²SCAN+rVV10": {"on_each_member's_sign": {"agree": 4, "disagree": 0}, "on_each_pair's_order": {"agree": 4, "disagree": 0, "too_close_to_tell": 2}, "mean_difference": -2.12, "mean_absolute_difference_as_percent_of_the_mean_size": 2.5, "mean_absolute_difference_in_changes_between_members_as_percent_of_their_mean_size": 9.9}, "LDA against r²SCAN+rVV10": {"on_each_member's_sign": {"agree": 4, "disagree": 0}, "on_each_pair's_order": {"agree": 4, "disagree": 0, "too_close_to_tell": 2}, "mean_difference": 1.35, "mean_absolute_difference_as_percent_of_the_mean_size": 1.6, "mean_absolute_difference_in_changes_between_members_as_percent_of_their_mean_size": 11.5}, "HSE06 against r²SCAN+rVV10": {"on_each_member's_sign": {"agree": 4, "disagree": 0}, "on_each_pair's_order": {"agree": 3, "disagree": 0, "too_close_to_tell": 3}, "mean_difference": -3.9, "mean_absolute_difference_as_percent_of_the_mean_size": 4.5, "mean_absolute_difference_in_changes_between_members_as_percent_of_their_mean_size": 11.5}}}, {"quantity": "the polarisation that reverses by the layered hexagonal structure, in μC/cm²", "methods_and_checks": ["DFT, from structures that the learned potential PET-MAD proposed. Each semilocal functional has its own relaxations, and any other method is a single point on those of r²SCAN+rVV10. The nearest checks against measurements follow, for r²SCAN+rVV10. The polarisation, against the remanent one of AlScN, AlBN, AlYN, AlGdN, GaScN and ZnMgO films: 7% off on 15 values (mark 10%); the changes are 37% off; 6 of 6 go the right way. This met our marks."], "members": [{"member": "Y", "r²SCAN+rVV10": 131.4, "r²SCAN": 131.2, "PBEsol": 130.3, "LDA": 132.4}, {"member": "La", "r²SCAN+rVV10": 131.4, "r²SCAN": 131.1, "PBEsol": 130.3, "LDA": 132.5}, {"member": "Lu", "r²SCAN+rVV10": 132.0, "r²SCAN": 131.8, "PBEsol": 130.9, "LDA": 133.1}, {"member": "Gd", "r²SCAN+rVV10": 131.5, "r²SCAN": 131.3, "PBEsol": 130.5, "LDA": 132.6}], "agreement": {"margin": 0.3, "all methods": {"on_each_member's_sign": {"agree": 4, "disagree": 0}, "on_each_pair's_order": {"agree": 3, "disagree": 0, "too_close_to_tell": 3}}, "r²SCAN against r²SCAN+rVV10": {"on_each_member's_sign": {"agree": 4, "disagree": 0}, "on_each_pair's_order": {"agree": 3, "disagree": 0, "too_close_to_tell": 3}, "mean_difference": -0.225, "mean_absolute_difference_as_percent_of_the_mean_size": 0.2, "mean_absolute_difference_in_changes_between_members_as_percent_of_their_mean_size": 15.8}, "PBEsol against r²SCAN+rVV10": {"on_each_member's_sign": {"agree": 4, "disagree": 0}, "on_each_pair's_order": {"agree": 3, "disagree": 0, "too_close_to_tell": 3}, "mean_difference": -1.07, "mean_absolute_difference_as_percent_of_the_mean_size": 0.8, "mean_absolute_difference_in_changes_between_members_as_percent_of_their_mean_size": 15.8}, "LDA against r²SCAN+rVV10": {"on_each_member's_sign": {"agree": 4, "disagree": 0}, "on_each_pair's_order": {"agree": 3, "disagree": 0, "too_close_to_tell": 3}, "mean_difference": 1.07, "mean_absolute_difference_as_percent_of_the_mean_size": 0.8, "mean_absolute_difference_in_changes_between_members_as_percent_of_their_mean_size": 15.8}}}]}